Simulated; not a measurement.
{"formula": "Cu2ZnGeSe4", "space_group": "I-42m", "property": "relaxed structure and ground state", "method": {"name": "OFR2", "program": "VASP 6.6.1", "in_general": "The crystal is relaxed with density functional theory in VASP, a plane-wave PAW code, using OFR2, a meta-GGA functional that takes the density's Laplacian in place of the orbitals' kinetic energy, with spin. DFT starts from a learned potential's guess (PET-MAD or PET-OMat) where that lies near the starting structure, and from the starting structure too where the guess goes far. A few collinear magnetic orders are tried wherever a moment survives, and the relaxation keeps the starting symmetry unless such an order lowers it. All this is at 0 K, for perfectly ordered crystals, without zero-point energy, spin–orbit coupling, a Hubbard U or long-range dispersion forces. VASP gives the energies, forces and stresses, and our own optimiser moves the atoms and the cell, with the stress corrected for the finite cutoff. In our tests 14 of 17 magnets with up to four atoms gave a result, for 4 to 38 core-hours each, and most larger ones hadn't after three hours on 16 CPUs. Its stress missed its energy's slope by enough to move the volumes of elemental H, Mn and Fe by 4 to 5%, and its forces on Zr were noisy by up to 0.08 eV/Å. Two elements that it doesn't take here converged in it to energies that seem too low by over 0.1 eV per atom, and a compound could do the same.", "caveats": ["In our tests this functional took one or more elements, which it isn't run on, to energies that seem too low by over 0.1 eV per atom. A compound could do the same."]}, "structure": {"cell": {"a": 5.545, "c": 11.106}, "sites": [["Cu", "4d", 0, 0.5, 0.25], ["Zn", "2a", 0, 0, 0], ["Ge", "2b", 0, 0, 0.5], ["Se", "8i", 0.2462, 0.2462, 0.3701]], "relaxed_in": "OFR2", "starting_structure": "a calculated one from the Materials Project", "before_relaxation": {"space_group": "I-42m", "cell": {"a": 5.653, "c": 11.291}, "sites": [["Cu", "4d", 0, 0.5, 0.25], ["Zn", "2a", 0, 0, 0], ["Ge", "2b", 0, 0, 0.5], ["Se", "8i", 0.2456, 0.2456, 0.3699]]}}, "values": {"volume_Å3_per_atom": 21.34, "density_g_per_cm3": 5.65, "formation_energy_eV_per_atom": -0.378, "band_gap_eV": 0.0, "magnetic_order": "none"}, "notes_on_the_results": {"notes": ["Relaxed Cu₂ZnGeSe₄: space group I-42m, 8 atoms in the primitive cell, 21.34 Å³ per atom, 5.65 g/cm³", "Neighbours: Cu has 4 Se at 2.37 Å [CuSe₄ tetrahedron]. Zn has 4 Se at 2.46 Å [ZnSe₄ tetrahedron]. Ge has 4 Se at 2.41 Å [GeSe₄ tetrahedron]. Se has 2 Cu at 2.37 Å, 1 Ge at 2.41 Å and 1 Zn at 2.46 Å. The shortest Cu–Cu distance is 3.92 Å, Zn–Ge 3.92 Å, Cu–Zn 3.92 Å and Cu–Ge 3.92 Å.", "Formation energy: −0.378 eV per atom, from fcc Cu (space group Fm-3m), hcp Zn (space group P6_3/mmc), Ge (space group Fd-3m) and trigonal Se (space group P3_121).", "Magnetism: no moments. No lower state came from starting with parallel spins.", "Band gap (OFR2): none, or under 0.05 eV, as the valence and conduction bands touch or nearly do. The density of states at the Fermi level, averaged over about 0.1 eV, is under 0.02 per eV per atom."]}, "run_times": {"this_calculation": ["VASP, OFR2 single point, 4 runs (8 atoms): from 69 s (32 k-points, spin-polarised, light settings) to 4.0 min (245 k-points) on 4 vCPUs, summing to 9.3 min.", "The learned potential PET-OMat, finite-difference Hessian to precondition DFT's relaxation (8 atoms): 14 s on 4 vCPUs (AMD EPYC).", "VASP, OFR2 relaxation (8 atoms, 147 k-points, 3 steps): 3.0 min on 16 vCPUs (AMD EPYC).", "VASP, OFR2 single point with band energies (8 atoms, 245 k-points, bands at 278 k-points): 4.7 min on 16 vCPUs (AMD EPYC).", "Together these used 2.7 vCPU-hours."]}}